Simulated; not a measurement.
{"material": "amorphous Si₀.₉Sc₀.₁O₁.₉₅ on Si", "family": "amorphous insulators on silicon, germanium and other cubic channels", "design": {"channel": "Si", "host": "Si", "guest": "Sc", "share": 0.1, "nitrogen": 0}, "what": "one periodic stack of amorphous Si₀.₉Sc₀.₁O₁.₉₅ and Si(001), with two interfaces", "formula": "Sc4O100Si127", "method": "A stack is periodic, with two abrupt interfaces on Si(001), and has no native oxide, interlayer, hydrogen or fixed charge. The insulator has just enough extra anions to take the electrons of the faces' cut bonds. The insulator was melted and quenched between the faces by the learned potential PET-MAD, with every mass set to 25 u, under restraints that keep the channel whole, its back bonds free of anions, the anions apart and the film unpolarised. Then r²SCAN relaxed it for up to about eight steps at one k-point, with the channel's inner planes held, and lined up the two sides by the potentials at their atoms. The insulator's edges are medians over 6 cells of the glass alone, which PET-MAD quenched and r²SCAN relaxed. They are from PBE0 with 1/ε∞ of exact exchange, in one snapshot of PET-MAD's zero-point and 300 K vibrations. The channel's edges are HSE06's at r²SCAN's lattice, with the valence edge raised as spin–orbit coupling raises r²SCAN's. The code is our DFT code, but for the channel's lattice and spin–orbit shift and the glass's ε∞, which are VASP's.", "check_against_measurements": {"summary": "This method failed its check, against internal photoemission from one group on 12 channels and photoemission from seven groups on silicon. Between channels, a change in the insulator's conduction edge over the channel's valence edge was 0.68 eV off (root mean square), where 0.5 was allowed and predicting no change gives 0.70. A change of insulator was 0.69 eV off for electrons, against 0.64, and 0.87 for holes, against 0.92. Without silica, both were about twice as far off as predicting no change. Against internal photoemission, the conduction edges of insulators other than silica lay 0.5 eV too low on silicon, on average, and 0.5 eV too high on germanium. Barriers for holes were 0.7 eV too high on average, and Al₂O₃'s and HfO₂'s on silicon 0.9 to 2.3 eV too high. Nine of the alloy channels weren't compared, SiGe among them. The channel's gap, which the barrier for electrons subtracts, is unchecked, as are the density, the permittivity and the bonds.", "properties": {}}, "caveats": ["The potential feels no long-range field, and it sets where the ions near the interface end up, and so the interface's dipole. Melting eight pairs again in r²SCAN moved their mean barriers by up to 0.7 eV, and the standard errors leave that out.", "A stack has a gap if r²SCAN gives it over 0.3 eV at its one k-point. The others are averaged in, and the mean is unsound if they are the majority.", "By our own rule, a cell is partly crystallised if its cations' strongest Bragg peak is over half a perfect crystal's. Glassy ones have 0.15 to 0.4 of it, and some lie between.", "The hybrid's gaps of these glasses can miss those of real films by about 2 eV either way. Silica's is 9.9 eV against a measured 8.9 (Afanas'ev and Stesmans, 2000)."], "against_photoemission": "This very pair wasn't compared. In the check's SiO₂ on Si, the insulator's conduction edge over the channel's valence edge is 0.11 eV below the median of 3 series of measurements (whose values span 0.2 eV), and the barrier for holes is 1.13 eV above the median of 5 series of measurements (whose values span 0.5 eV). This design may miss by another amount.", "this_stack": {"electron_barrier_ev": 2.962, "hole_barrier_ev": 5.048, "r2scan_gap_at_one_k_point_ev": 1.134}, "mean_of_all_stacks": {"electron_barrier_ev": 2.849, "hole_barrier_ev": 5.161, "percent_with_a_gap": 90.0}, "partly_crystallised": false, "strongest_bragg_peak_of_the_cations": 0.227, "mean_atom_of_the_channel_faces": {"bonds_to_insulator_anions": 2.0, "bonds_to_insulator_cations": 0.0, "bonds_along_the_face": 0.0, "share_with_under_four_bonds": 0.0}, "largest_force_left_ev_angstrom": 0.118, "quench_ps": 13.8, "structure_from_learned_potential": {"lattice_angstrom": [[10.88, 0.0, 0.0], [0.0, 10.88, 0.0], [0.0, 0.0, 32.767]], "sites_fractional": [["Si", 0.9815, 0.9747, 0.4143], ["Si", 0.2698, 0.2746, 0.4206], ["Si", 0.046, 0.5498, 0.4145], ["Si", 0.2494, 0.7485, 0.404], ["Si", 0.4462, 0.9563, 0.4204], ["Si", 0.7512, 0.2375, 0.4187], ["Si", 0.4737, 0.4852, 0.4174], ["Si", 0.7768, 0.7639, 0.4121], ["Si", 0.1297, 0.3806, 0.377], ["Si", 0.3676, 0.1204, 0.3786], ["Si", 0.1208, 0.8791, 0.3694], ["Si", 0.3804, 0.6188, 0.3696], ["Si", 0.6209, 0.3677, 0.3786], ["Si", 0.8787, 0.1255, 0.3745], ["Si", 0.6165, 0.8733, 0.3788], ["Si", 0.8838, 0.6243, 0.372], ["Si", 0.0032, 0.2537, 0.334], ["Si", 0.2501, 0.0052, 0.3318], ["Si", 0.999, 0.7504, 0.3295], ["Si", 0.2493, 0.4965, 0.331], ["Si", 0.4967, 0.2458, 0.3348], ["Si", 0.7452, 0.9998, 0.3346], ["Si", 0.5046, 0.7515, 0.332], ["Si", 0.7484, 0.4944, 0.3347], ["Si", 0.125, 0.125, 0.2905], ["Si", 0.375, 0.375, 0.2905], ["Si", 0.125, 0.625, 0.2905], ["Si", 0.375, 0.875, 0.2905], ["Si", 0.625, 0.125, 0.2905], ["Si", 0.875, 0.375, 0.2905], ["Si", 0.625, 0.625, 0.2905], ["Si", 0.875, 0.875, 0.2905], ["Si", 0.0, 0.0, 0.249], ["Si", 0.25, 0.25, 0.249], ["Si", 0.0, 0.5, 0.249], ["Si", 0.25, 0.75, 0.249], ["Si", 0.5, 0.0, 0.249], ["Si", 0.75, 0.25, 0.249], ["Si", 0.5, 0.5, 0.249], ["Si", 0.75, 0.75, 0.249], ["Si", 0.125, 0.375, 0.2075], ["Si", 0.375, 0.125, 0.2075], ["Si", 0.125, 0.875, 0.2075], ["Si", 0.375, 0.625, 0.2075], ["Si", 0.625, 0.375, 0.2075], ["Si", 0.875, 0.125, 0.2075], ["Si", 0.625, 0.875, 0.2075], ["Si", 0.875, 0.625, 0.2075], ["Si", 0.0, 0.25, 0.166], ["Si", 0.25, 0.0, 0.166], ["Si", 0.0, 0.75, 0.166], ["Si", 0.25, 0.5, 0.166], ["Si", 0.5, 0.25, 0.166], ["Si", 0.75, 0.0, 0.166], ["Si", 0.5, 0.75, 0.166], ["Si", 0.75, 0.5, 0.166], ["Si", 0.125, 0.125, 0.1245], ["Si", 0.375, 0.375, 0.1245], ["Si", 0.125, 0.625, 0.1245], ["Si", 0.375, 0.875, 0.1245], ["Si", 0.625, 0.125, 0.1245], ["Si", 0.875, 0.375, 0.1245], ["Si", 0.625, 0.625, 0.1245], ["Si", 0.875, 0.875, 0.1245], ["Si", 0.0011, 0.9986, 0.0818], ["Si", 0.2552, 0.2442, 0.0822], ["Si", 0.9994, 0.503, 0.0838], ["Si", 0.2433, 0.7558, 0.0862], ["Si", 0.5036, 0.9968, 0.0803], ["Si", 0.7559, 0.2482, 0.085], ["Si", 0.5033, 0.4989, 0.0842], ["Si", 0.7495, 0.7526, 0.08], ["Si", 0.1261, 0.3733, 0.0452], ["Si", 0.3825, 0.1258, 0.0373], ["Si", 0.132, 0.8778, 0.0404], ["Si", 0.3675, 0.6275, 0.0498], ["Si", 0.6428, 0.3825, 0.045], ["Si", 0.8766, 0.1259, 0.0416], ["Si", 0.6245, 0.8703, 0.0342], ["Si", 0.8855, 0.6337, 0.0396], ["Si", 0.9938, 0.2665, 0.0026], ["Si", 0.2832, 0.9665, 0.9981], ["Si", 0.0349, 0.7346, 0.9968], ["Si", 0.23, 0.5213, 0.0081], ["Si", 0.5328, 0.252, 0.0037], ["Si", 0.7271, 0.038, 0.9982], ["Si", 0.4693, 0.7415, 0.0015], ["Si", 0.7929, 0.4782, 0.0017], ["O", 0.7915, 0.8422, 0.7466], ["Si", 0.3782, 0.436, 0.8166], ["O", 0.1065, 0.338, 0.863], ["O", 0.274, 0.5334, 0.8311], ["Si", 0.8974, 0.414, 0.4782], ["O", 0.0065, 0.0426, 0.9134], ["Si", 0.8128, 0.5425, 0.9116], ["O", 0.8264, 0.4716, 0.5183], ["O", 0.3426, 0.3114, 0.8424], ["Si", 1.0, 0.0355, 0.5075], ["O", 0.8882, 0.3669, 0.9898], ["Si", 0.2841, 0.9409, 0.7119], ["O", 0.4584, 0.9213, 0.5424], ["O", 0.4265, 0.4904, 0.6204], ["O", 0.7057, 0.9069, 0.4886], ["O", 0.9637, 0.3086, 0.5067], ["Si", 0.2284, 0.2046, 0.5144], ["O", 0.0209, 0.3734, 0.6896], ["O", 0.0243, 0.837, 0.8655], ["Si", 0.1429, 0.309, 0.6715], ["O", 0.501, 0.3559, 0.9695], ["Si", 0.1421, 0.0697, 0.7787], ["O", 0.128, 0.6192, 0.9918], ["O", 0.2307, 0.5345, 0.5777], ["O", 0.2177, 0.3195, 0.5454], ["Si", 0.7315, 0.9634, 0.73], ["Si", 0.722, 0.054, 0.4937], ["Si", 0.8989, 0.3706, 0.5477], ["O", 0.3749, 0.7175, 0.8732], ["Si", 0.7367, 0.2728, 0.6161], ["O", 0.7982, 0.2896, 0.5714], ["O", 0.6423, 0.7441, 0.9135], ["Si", 0.0662, 0.8192, 0.8177], ["Si", 0.4304, 0.7043, 0.7241], ["O", 0.048, 0.7717, 0.5983], ["Si", 0.8952, 0.1717, 0.7611], ["O", 0.6875, 0.9569, 0.6784], ["O", 0.1779, 0.3517, 0.6261], ["O", 0.5993, 0.6989, 0.5163], ["O", 0.5925, 0.3116, 0.6206], ["O", 0.9312, 0.0024, 0.6635], ["Si", 0.9853, 0.4168, 0.8628], ["Si", 0.1264, 0.1118, 0.9323], ["O", 0.073, 0.9484, 0.7954], ["O", 0.8069, 0.153, 0.888], ["O", 0.9936, 0.5088, 0.4588], ["O", 0.7525, 0.1312, 0.629], ["O", 0.1421, 0.6491, 0.8916], ["Si", 0.5313, 0.4238, 0.6471], ["O", 0.9963, 0.5385, 0.8355], ["O", 0.2329, 0.8704, 0.5541], ["Si", 0.3666, 0.4273, 0.719], ["Si", 0.7983, 0.9954, 0.6401], ["Sc", 0.8736, 0.7401, 0.5888], ["O", 0.0075, 0.9193, 0.5376], ["O", 0.7922, 0.5639, 0.7904], ["O", 0.514, 0.4941, 0.8264], ["O", 0.2224, 0.2375, 0.4658], ["O", 0.1192, 0.1626, 0.6694], ["Si", 0.7951, 0.2105, 0.8429], ["Si", 0.7441, 0.7857, 0.8822], ["O", 0.4954, 0.6182, 0.9729], ["Si", 0.9327, 0.4267, 0.724], ["O", 0.4998, 0.5559, 0.4602], ["Si", 0.4706, 0.043, 0.5143], ["O", 0.8078, 0.9176, 0.8847], ["O", 0.3209, 0.807, 0.7305], ["O", 0.8696, 0.3435, 0.8428], ["O", 0.6241, 0.1428, 0.9863], ["Sc", 0.6918, 0.7226, 0.7781], ["O", 0.3673, 0.7209, 0.5059], ["O", 0.5839, 0.9595, 0.7411], ["O", 0.07, 0.2161, 0.9628], ["O", 0.1639, 0.9343, 0.6831], ["O", 0.4678, 0.0089, 0.4659], ["O", 0.4085, 0.9889, 0.6864], ["O", 0.3647, 0.5764, 0.7112], ["O", 0.6343, 0.5247, 0.6584], ["O", 0.9671, 0.7329, 0.794], ["O", 0.2985, 0.4721, 0.9675], ["O", 0.0311, 0.013, 0.4593], ["O", 0.8305, 0.7347, 0.5311], ["O", 0.8407, 0.6043, 0.6267], ["O", 0.3597, 0.138, 0.5234], ["O", 0.3944, 0.7133, 0.5847], ["Si", 0.2173, 0.241, 0.8545], ["O", 0.2109, 0.0169, 0.9579], ["Si", 0.5366, 0.9189, 0.695], ["O", 0.8175, 0.352, 0.4427], ["O", 0.0078, 0.5118, 0.7565], ["O", 0.4596, 0.4935, 0.9062], ["Si", 0.0249, 0.7358, 0.9014], ["O", 0.8769, 0.8712, 0.4226], ["O", 0.7875, 0.8926, 0.6073], ["O", 0.7446, 0.6956, 0.4546], ["O", 0.0162, 0.7795, 0.9487], ["O", 0.0384, 0.1437, 0.7528], ["O", 0.5236, 0.6862, 0.7617], ["O", 0.7099, 0.5152, 0.8783], ["Sc", 0.6858, 0.4346, 0.8241], ["O", 0.6916, 0.7543, 0.8376], ["Si", 0.7828, 0.5093, 0.6569], ["O", 0.8712, 0.6845, 0.8968], ["O", 0.2562, 0.0347, 0.7495], ["Si", 0.4801, 0.6206, 0.504], ["O", 0.5178, 0.7736, 0.6886], ["O", 0.8685, 0.3149, 0.7506], ["O", 0.9369, 0.4598, 0.9077], ["O", 0.2475, 0.3518, 0.7037], ["Si", 0.3763, 0.5643, 0.5811], ["O", 0.0098, 0.4222, 0.5755], ["O", 0.1115, 0.1193, 0.5242], ["Si", 0.252, 0.6624, 0.855], ["O", 0.3431, 0.8462, 0.4272], ["O", 0.7059, 0.131, 0.4507], ["O", 0.152, 0.6527, 0.4271], ["O", 0.8304, 0.5163, 0.7044], ["O", 0.2176, 0.1647, 0.8973], ["O", 0.8581, 0.0835, 0.5111], ["O", 0.3762, 0.8529, 0.9846], ["Si", 0.101, 0.8882, 0.5754], ["Si", 0.8582, 0.032, 0.9111], ["Si", 0.1579, 0.4054, 0.5806], ["Si", 0.3631, 0.8075, 0.547], ["O", 0.4775, 0.3739, 0.6906], ["O", 0.1973, 0.753, 0.8198], ["O", 0.3765, 0.3768, 0.429], ["O", 0.8028, 0.0123, 0.9563], ["O", 0.4494, 0.5207, 0.5398], ["O", 0.6625, 0.2566, 0.8295], ["O", 0.8657, 0.132, 0.8081], ["O", 0.8016, 0.0908, 0.7338], ["O", 0.1086, 0.0048, 0.6075], ["O", 0.6075, 0.1003, 0.5223], ["O", 0.3776, 0.4046, 0.7679], ["O", 0.1841, 0.1502, 0.8173], ["Sc", 0.5317, 0.6323, 0.8781], ["Si", 0.4414, 0.4857, 0.9535], ["Si", 0.7255, 0.76, 0.4996], ["O", 0.8107, 0.3644, 0.6459], ["Si", 0.9414, 0.5868, 0.7926], ["Si", 0.0792, 0.0259, 0.6552], ["O", 0.7593, 0.5383, 0.9571]]}, "structure_after_r2scan": {"lattice_angstrom": [[10.88, 0.0, 0.0], [0.0, 10.88, 0.0], [0.0, 0.0, 32.767]], "sites_fractional": [["Si", 0.9774, 0.9753, 0.4129], ["Si", 0.2663, 0.275, 0.4188], ["Si", 0.0431, 0.5508, 0.4134], ["Si", 0.2464, 0.7483, 0.4028], ["Si", 0.4424, 0.9562, 0.4186], ["Si", 0.7466, 0.2399, 0.417], ["Si", 0.469, 0.4846, 0.4158], ["Si", 0.7732, 0.7653, 0.4105], ["Si", 0.1268, 0.3818, 0.3764], ["Si", 0.3645, 0.1206, 0.3778], ["Si", 0.1183, 0.8802, 0.3689], ["Si", 0.3776, 0.619, 0.3687], ["Si", 0.6176, 0.3697, 0.3777], ["Si", 0.8765, 0.1276, 0.3741], ["Si", 0.6135, 0.8745, 0.3782], ["Si", 0.8811, 0.625, 0.3715], ["Si", 0.0023, 0.2536, 0.3334], ["Si", 0.2488, 0.0041, 0.3311], ["Si", 0.9981, 0.75, 0.3292], ["Si", 0.2481, 0.4958, 0.3304], ["Si", 0.4953, 0.2455, 0.3342], ["Si", 0.7445, 0.9997, 0.3341], ["Si", 0.5034, 0.7509, 0.3315], ["Si", 0.7476, 0.494, 0.334], ["Si", 0.125, 0.125, 0.2905], ["Si", 0.375, 0.375, 0.2905], ["Si", 0.125, 0.625, 0.2905], ["Si", 0.375, 0.875, 0.2905], ["Si", 0.625, 0.125, 0.2905], ["Si", 0.875, 0.375, 0.2905], ["Si", 0.625, 0.625, 0.2905], ["Si", 0.875, 0.875, 0.2905], ["Si", 0.0, 0.0, 0.249], ["Si", 0.25, 0.25, 0.249], ["Si", 0.0, 0.5, 0.249], ["Si", 0.25, 0.75, 0.249], ["Si", 0.5, 0.0, 0.249], ["Si", 0.75, 0.25, 0.249], ["Si", 0.5, 0.5, 0.249], ["Si", 0.75, 0.75, 0.249], ["Si", 0.125, 0.375, 0.2075], ["Si", 0.375, 0.125, 0.2075], ["Si", 0.125, 0.875, 0.2075], ["Si", 0.375, 0.625, 0.2075], ["Si", 0.625, 0.375, 0.2075], ["Si", 0.875, 0.125, 0.2075], ["Si", 0.625, 0.875, 0.2075], ["Si", 0.875, 0.625, 0.2075], ["Si", 0.0, 0.25, 0.166], ["Si", 0.25, 0.0, 0.166], ["Si", 0.0, 0.75, 0.166], ["Si", 0.25, 0.5, 0.166], ["Si", 0.5, 0.25, 0.166], ["Si", 0.75, 0.0, 0.166], ["Si", 0.5, 0.75, 0.166], ["Si", 0.75, 0.5, 0.166], ["Si", 0.125, 0.125, 0.1245], ["Si", 0.375, 0.375, 0.1245], ["Si", 0.125, 0.625, 0.1245], ["Si", 0.375, 0.875, 0.1245], ["Si", 0.625, 0.125, 0.1245], ["Si", 0.875, 0.375, 0.1245], ["Si", 0.625, 0.625, 0.1245], ["Si", 0.875, 0.875, 0.1245], ["Si", 0.0012, 0.9978, 0.0817], ["Si", 0.2553, 0.2432, 0.082], ["Si", 0.9996, 0.5022, 0.0838], ["Si", 0.2441, 0.7542, 0.0857], ["Si", 0.5027, 0.9964, 0.0798], ["Si", 0.7556, 0.2483, 0.0848], ["Si", 0.5034, 0.4986, 0.0842], ["Si", 0.7494, 0.7521, 0.0796], ["Si", 0.124, 0.3708, 0.045], ["Si", 0.3806, 0.1241, 0.0361], ["Si", 0.1297, 0.8748, 0.0396], ["Si", 0.3663, 0.6235, 0.0489], ["Si", 0.6403, 0.3808, 0.0445], ["Si", 0.8749, 0.1237, 0.0414], ["Si", 0.6221, 0.8681, 0.0333], ["Si", 0.8839, 0.6305, 0.0389], ["Si", 0.9906, 0.2646, 0.0026], ["Si", 0.2801, 0.9633, 0.9972], ["Si", 0.035, 0.7286, 0.9964], ["Si", 0.2276, 0.5172, 0.0078], ["Si", 0.5324, 0.2499, 0.0028], ["Si", 0.7249, 0.0363, 0.9983], ["Si", 0.4647, 0.7385, 0.0002], ["Si", 0.7911, 0.474, 0.0014], ["O", 0.7716, 0.8458, 0.7459], ["Si", 0.369, 0.4318, 0.8148], ["O", 0.0948, 0.331, 0.8585], ["O", 0.262, 0.5274, 0.8279], ["Si", 0.8923, 0.4163, 0.4768], ["O", 0.0015, 0.0404, 0.9122], ["Si", 0.8057, 0.5381, 0.9109], ["O", 0.8208, 0.4751, 0.5168], ["O", 0.3327, 0.3063, 0.8399], ["Si", 0.9916, 0.0379, 0.5057], ["O", 0.8867, 0.3646, 0.9877], ["Si", 0.2697, 0.9381, 0.7096], ["O", 0.4466, 0.9229, 0.541], ["O", 0.4171, 0.4912, 0.6183], ["O", 0.6988, 0.9092, 0.486], ["O", 0.956, 0.3097, 0.5055], ["Si", 0.22, 0.2056, 0.5123], ["O", 0.0127, 0.3749, 0.6869], ["O", 0.0159, 0.8316, 0.8643], ["Si", 0.1345, 0.3089, 0.6694], ["O", 0.503, 0.3517, 0.9672], ["Si", 0.1312, 0.0638, 0.7777], ["O", 0.1301, 0.616, 0.9887], ["O", 0.2216, 0.5352, 0.5756], ["O", 0.2099, 0.3211, 0.5431], ["Si", 0.7156, 0.9682, 0.7287], ["Si", 0.7132, 0.0564, 0.4916], ["Si", 0.8906, 0.3725, 0.5461], ["O", 0.3664, 0.7114, 0.8689], ["Si", 0.7243, 0.2688, 0.6134], ["O", 0.7885, 0.2925, 0.5695], ["O", 0.6347, 0.7431, 0.9127], ["Si", 0.0537, 0.8137, 0.8163], ["Si", 0.42, 0.7045, 0.7228], ["O", 0.0348, 0.7721, 0.5966], ["Si", 0.8855, 0.1708, 0.7596], ["O", 0.6742, 0.9594, 0.6768], ["O", 0.1718, 0.3498, 0.6239], ["O", 0.5897, 0.704, 0.514], ["O", 0.5806, 0.3095, 0.6175], ["O", 0.9178, 0.0059, 0.661], ["Si", 0.975, 0.4118, 0.8607], ["Si", 0.1212, 0.1085, 0.9321], ["O", 0.0614, 0.9418, 0.7932], ["O", 0.8, 0.1476, 0.8866], ["O", 0.9903, 0.5093, 0.4578], ["O", 0.7374, 0.1248, 0.6236], ["O", 0.1339, 0.6437, 0.8892], ["Si", 0.521, 0.4217, 0.6444], ["O", 0.9852, 0.5333, 0.8332], ["O", 0.2204, 0.8686, 0.5524], ["Si", 0.3587, 0.4254, 0.717], ["Si", 0.7849, 0.9923, 0.638], ["Sc", 0.8622, 0.7333, 0.5871], ["O", 0.9957, 0.9222, 0.5362], ["O", 0.7794, 0.5596, 0.7887], ["O", 0.5034, 0.4917, 0.8253], ["O", 0.2135, 0.2382, 0.4638], ["O", 0.1084, 0.1627, 0.6674], ["Si", 0.7845, 0.2059, 0.8419], ["Si", 0.7379, 0.7831, 0.8818], ["O", 0.4875, 0.6178, 0.9691], ["Si", 0.9245, 0.4264, 0.7217], ["O", 0.4932, 0.5585, 0.4584], ["Si", 0.4621, 0.0437, 0.5126], ["O", 0.8032, 0.9139, 0.8842], ["O", 0.3069, 0.8038, 0.7274], ["O", 0.8579, 0.3396, 0.8411], ["O", 0.6245, 0.1422, 0.9847], ["Sc", 0.6805, 0.7216, 0.7779], ["O", 0.3574, 0.7219, 0.5042], ["O", 0.5676, 0.9699, 0.7386], ["O", 0.0656, 0.2127, 0.9625], ["O", 0.1483, 0.9333, 0.6814], ["O", 0.4616, 0.0093, 0.4643], ["O", 0.3927, 0.9871, 0.6834], ["O", 0.3595, 0.5745, 0.7095], ["O", 0.6256, 0.5208, 0.6559], ["O", 0.9507, 0.7304, 0.7929], ["O", 0.296, 0.4611, 0.968], ["O", 0.0269, 0.0134, 0.4581], ["O", 0.8211, 0.7374, 0.5295], ["O", 0.8331, 0.5903, 0.6225], ["O", 0.3513, 0.1393, 0.5214], ["O", 0.3844, 0.7146, 0.583], ["Si", 0.2083, 0.2353, 0.8529], ["O", 0.2076, 0.0128, 0.9565], ["Si", 0.5227, 0.9219, 0.6933], ["O", 0.8118, 0.3544, 0.4415], ["O", 0.9966, 0.5139, 0.7541], ["O", 0.4476, 0.4867, 0.9049], ["Si", 0.0183, 0.7311, 0.9006], ["O", 0.874, 0.8712, 0.4218], ["O", 0.7747, 0.883, 0.6076], ["O", 0.739, 0.6967, 0.453], ["O", 0.011, 0.7733, 0.9479], ["O", 0.0285, 0.1402, 0.752], ["O", 0.5112, 0.6899, 0.7611], ["O", 0.7014, 0.5132, 0.8776], ["Sc", 0.6745, 0.4308, 0.8238], ["O", 0.6859, 0.752, 0.8371], ["Si", 0.7735, 0.5013, 0.6545], ["O", 0.8636, 0.6799, 0.8959], ["O", 0.2441, 0.0301, 0.7477], ["Si", 0.4719, 0.6234, 0.502], ["O", 0.508, 0.7757, 0.6879], ["O", 0.8626, 0.314, 0.7485], ["O", 0.9292, 0.4548, 0.9057], ["O", 0.2381, 0.3518, 0.7018], ["Si", 0.3673, 0.5656, 0.579], ["O", 0.002, 0.4208, 0.5744], ["O", 0.1033, 0.1207, 0.523], ["Si", 0.2416, 0.6563, 0.8521], ["O", 0.341, 0.8452, 0.426], ["O", 0.6963, 0.1347, 0.4489], ["O", 0.149, 0.6533, 0.4261], ["O", 0.8217, 0.5142, 0.7016], ["O", 0.2092, 0.1638, 0.8963], ["O", 0.8498, 0.0866, 0.5085], ["O", 0.3722, 0.8493, 0.9824], ["Si", 0.0884, 0.8882, 0.5736], ["Si", 0.8531, 0.0286, 0.9108], ["Si", 0.1503, 0.4053, 0.5786], ["Si", 0.352, 0.8085, 0.5452], ["O", 0.4676, 0.371, 0.6879], ["O", 0.1835, 0.745, 0.8169], ["O", 0.3739, 0.3753, 0.4285], ["O", 0.7986, 0.008, 0.9557], ["O", 0.4422, 0.5237, 0.538], ["O", 0.6518, 0.2528, 0.8287], ["O", 0.8534, 0.1297, 0.8062], ["O", 0.7901, 0.0932, 0.7317], ["O", 0.097, 0.0049, 0.6057], ["O", 0.5993, 0.1001, 0.5209], ["O", 0.3718, 0.401, 0.7658], ["O", 0.1773, 0.1404, 0.8165], ["Sc", 0.5216, 0.6278, 0.8792], ["Si", 0.4364, 0.4796, 0.9527], ["Si", 0.7171, 0.7628, 0.4975], ["O", 0.7971, 0.3542, 0.6455], ["Si", 0.9283, 0.5836, 0.791], ["Si", 0.0664, 0.0265, 0.6532], ["O", 0.7546, 0.534, 0.9565]]}, "definitions": "The barrier for holes is the channel's valence edge less the insulator's, and that for electrons is the insulator's conduction edge less the channel's. By our own rule, the glass's valence edge passes over one filled level for every 20 anions, which in oxides usually puts it 0.2 to 0.7 eV under the highest, and with nitrogen can put it further. Its conduction edge passes over up to as many empty levels that are spread over fewer than ten atoms.", "run_times": ["r²SCAN and HSE06 on the channel's crystal in our DFT code (8 atoms): 26 s on 16 vCPUs (Intel Xeon).", "melt, quench and vibrations of the glass with PET-MAD, 6 runs (115 atoms): 929 to 3,135 s each on 4 vCPUs (AMD EPYC, Intel Xeon).", "r²SCAN relaxation of the glass in our DFT code, 6 runs (115 atoms): 183 to 496 s each on 16 vCPUs (AMD EPYC, Intel Xeon).", "levels of the glass in our DFT code, once with HSE06 and twice with dielectric-dependent PBE0, 6 runs (115 atoms): 244 to 432 s each on 16 vCPUs (AMD EPYC, Intel Xeon).", "melt and quench of the insulator on the channel with PET-MAD, 10 runs (231 atoms): 555 to 1,466 s each on 16 vCPUs (AMD EPYC, Intel Xeon).", "r²SCAN relaxation of the stack in our DFT code, 10 runs (231 atoms): 99 to 175 s each on 16 vCPUs (AMD EPYC, Intel Xeon)."]}